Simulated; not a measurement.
{"formula": "TlCl", "space_group": "Pm-3m", "property": "the electronic permittivity and Born charges in a chosen functional, on the same structure", "method": {"name": "the electrons' response, starting from the crystal as relaxed in r²SCAN+rVV10", "program": "our DFT code", "settings": {"functional": "pbesol"}, "run_in": "PBEsol", "as_run": ["Our DFT code calculated the response to a field by perturbation theory in PBEsol, on the structure from r²SCAN+rVV10."], "by_quantity": ["birefringence: PBEsol, on the structure from r²SCAN+rVV10, of the electrons alone, at long wavelengths; in size", "electronic permittivity: PBEsol, on the structure from r²SCAN+rVV10", "refractive index: PBEsol, on the structure from r²SCAN+rVV10, of the electrons alone, at long wavelengths"], "in_general": "Perturbation theory in the chosen functional, with no U, gives the electrons' response to a uniform field, with local fields and exchange and correlation. The structure and magnetic order stay the ground state's, so a difference between functionals is the electrons' alone. Against about 20 crystals' measurements, the mean permittivity in PBEsol was typically 10% high, in r²SCAN 4% high and in HSE06 2% off, more at narrow gaps. Our DFT code, or in a repeat VASP, gives the permittivity and the Born charges, and our own scripts impose the crystal's symmetry and the charges' sum rule, and take square roots for the indices."}, "notes": ["Our DFT code calculated the response to a field by perturbation theory in PBEsol, on the structure from r²SCAN+rVV10."], "structure": {"cell": {"a": 3.794}, "sites": [["Tl", "1a", 0, 0, 0], ["Cl", "1b", 0.5, 0.5, 0.5]], "relaxed_in": "r²SCAN+rVV10", "starting_structure": "a measured one from the Crystallography Open Database"}, "values": {"electronic_permittivity_in_PBEsol": 5.72, "refractive_index_in_PBEsol": 2.391, "birefringence_in_PBEsol": 0}, "notes_on_the_results": {"notes": ["Electronic permittivity ε∞, with the ions held: 5.72. Well below the gap and above the vibrations, the mean gives a refractive index of 2.391.", "Born charges in e, as means over directions: Tl +2.08, Cl −2.08."]}, "run_times": {"this_calculation": ["Our DFT code, PBEsol single point (2 atoms, 256 k-points): 1 s on 4 vCPUs (Intel Xeon).", "Our DFT code, PBEsol DFPT permittivity and Born charges with their ground state (2 atoms, 256 k-points, 256-point k-mesh for the field's response in a reduced basis): 10 s on 4 vCPUs (Intel Xeon).", "Together these used 44 vCPU-seconds."]}}